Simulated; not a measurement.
{"formula": "Mg2P2Se6", "space_group": "C2/m", "property": "electronic permittivity and Born charges", "method": {"name": "HSE06 perturbation theory, with the ions held, on the structure from r²SCAN+rVV10", "program": "dft", "known_error": "In our tests of HSE06 on 19 crystals without moments, the electronic permittivity was typically 2% from the measured one, and at worst 35% too low."}, "notes": ["The indices and the reflectance, at normal incidence, hold well below the gap and above the vibrations, and the polarisability is by Clausius and Mossotti's relation. A single permittivity is a mean over directions, and the single index and the reflectance follow from the mean electronic permittivity. The principal indices are listed lowest first, and the birefringence is their spread.", "Tensors have x along a and y in the plane of a and b, and a Born tensor is that of the atom at its site's listed position, with a row for each direction of the field. An element's sites are numbered in the structure's order.", "The structure's stability wasn't tested in HSE06.", "The remaining notes are on the crystal's structure and ground state.", "The gap in r²SCAN+rVV10 is typically 20 to 30% too narrow, by our tests."], "structure": {"cell": {"a": 6.389, "b": 11.071, "c": 7.127, "beta": 106.97}, "sites": [["Mg", "4g", 0, 0.1671, 0], ["P", "4i", 0.447, 0, 0.8371], ["Se", "4i", 0.2512, 0, 0.2505], ["Se", "8j", 0.2468, 0.335, 0.2519]], "relaxed_in": "r²SCAN+rVV10", "starting_structure": "a calculated one from the Alexandria database"}, "values": {"electronic_permittivity": 5.77, "refractive_index": 2.4, "principal_refractive_indices": [2.099, 2.54, 2.541], "birefringence": 0.442, "reflectance_below_the_gap": 0.17, "electronic_polarisability_Å3_per_formula_unit": 35.3, "electronic_permittivity_tensor": [[6.45, 0, -0.02], [0, 6.46, 0], [-0.02, 0, 4.4]], "born_charges_e": [{"site": "Mg", "mean": 2.12, "tensor": [[2.55, 0, -0.01], [0, 2.55, 0], [0.01, 0, 1.26]]}, {"site": "P", "mean": 1.74, "tensor": [[2.25, 0, -0.05], [0, 2.25, 0], [-0.02, 0, 0.71]]}, {"site": "Se1", "mean": -1.29, "tensor": [[-1.82, 0, -0.13], [0, -1.36, 0], [0.07, 0, -0.69]]}, {"site": "Se2", "mean": -1.28, "tensor": [[-1.49, 0.22, 0.09], [0.21, -1.72, -0.14], [-0.03, 0.05, -0.64]]}]}, "ground_state": {"method": "r²SCAN+rVV10", "program": "dft", "energy_above_hull_meV_per_atom": 0, "magnetic_order": "none"}, "notes_on_the_results": {"notes": ["Light that passes straight through the layers has indices of 2.540 and 2.541, which differ by 0.001."]}, "run_times": {"this_property": ["HSE06 single point (10 atoms, 3×3×3 k-mesh): 9 s on 16 vCPUs (AMD EPYC).", "HSE06 DFPT permittivity and Born charges with their ground state (10 atoms, 3×3×3 k-mesh, further k-points of its own for the field's response): 4.9 min on 16 vCPUs (Intel Xeon).", "Together these used 81 vCPU-minutes."]}}